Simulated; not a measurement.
{"formula": "Rh3CuZn4", "space_group": "I4/mmm", "property": "plasma frequency and Fermi velocity", "method": {"name": "r²SCAN", "program": "The DFT code and BoltzTraP2 26.3.1", "known_error": "In our tests on 28 metals, its plasma frequencies missed the measured ones by 13% in the median and were mostly too high, most of all in the magnets Fe and FeSn, at 1.7 and 2.6 times the measured."}, "notes": ["BoltzTraP2 interpolated the bands from 180 irreducible k-points. The sums over the Fermi surface are at 300 K, without spin–orbit coupling. The plasma frequency is Drude's, unscreened. All electrons are taken to have one mean free path λ, which isn't calculated. Correlations that make electrons heavier are left out."], "structure": {"cell": {"a": 4.206, "c": 11.84}, "sites": [["Rh", "2a", 0, 0, 0], ["Rh", "4e", 0, 0, 0.2516], ["Cu", "2b", 0, 0, 0.5], ["Zn", "8g", 0, 0.5, 0.1254]], "relaxed_in": "r²SCAN", "starting_structure": "a calculated one from the Alexandria database"}, "values": {"plasma_frequency_eV": 5.42, "rms_fermi_velocity_1e5_m_per_s": 7.75, "resistivity_times_mean_free_path_1e-16_ohm_m2": 13.3, "lowest_plasma_frequency_eV": 4.87, "highest_plasma_frequency_eV": 5.67, "resistivity_times_mean_free_path_along_best_axis_1e-16_ohm_m2": 12.2, "resistivity_times_mean_free_path_along_worst_axis_1e-16_ohm_m2": 16.4}, "ground_state": {"method": "r²SCAN", "program": "dft", "energy_above_hull_meV_per_atom": 0, "magnetic_order": "none"}, "notes_on_the_results": {"notes": ["The plasma frequency is 5.67 eV in the ab plane and 4.87 along c, with a root mean square of 5.42. On their own k-mesh, these sums have 0.24 states per eV and atom at the Fermi level.", "The resistivity times λ is 12.2 × 10⁻¹⁶ Ω m² in the ab plane and 16.4 along c, with a harmonic mean of 13.3."]}, "run_times": {"this_property": ["r²SCAN single point with band energies, 2 runs (8 atoms, 400 k-points): 14 s (bands at 87 k-points) and 20 s (bands at 180 k-points) on 4 vCPUs (AMD EPYC).", "r²SCAN single point with band energies (8 atoms, 400 k-points, bands at 320 k-points): 12 s on 16 vCPUs (AMD EPYC).", "BoltzTraP2, band interpolation and Boltzmann transport, 2 runs (8 atoms, 7 bands): 22 s (87 irreducible k-points) and 22 s (180 irreducible k-points) on 4 vCPUs (AMD EPYC).", "Together these used 8.4 vCPU-minutes."]}}